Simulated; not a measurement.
{"formula": "Ti5VC3", "space_group": "C2/m", "property": "orbital make-up of the electronic states", "method": {"name": "r²SCAN, with Löwdin's projections of the states", "program": "our DFT code", "known_error": "In our tests on 61 crystals, our DFT code and VASP agreed within 0.05 eV on a centre and 1 point on a share nine times in ten, but another choice of orbitals often changes a share by 10 to 60% of itself, and typically moves a centre by 0.1 eV, or by 0.3 for an early metal's d and 0.7 for a metal's p."}, "notes": ["Our DFT code projects the states on free atoms' orbitals, made orthogonal by Löwdin's method, and our own script averages over energy, so counts and shares are approximate.", "A shell's centre is the mean energy of the middle 80% of its filled states, over all its element's atoms, and its marks are the means around their 10% and 90% points. Its count includes its share of the bonds, so a formally empty shell has one too.", "Energies are from the Fermi level, and states are counted down to −17 eV. A shell may have gaps between its marks, so its centre is a mean and needn't be a level. Weight in a distant band can pull a mark far out, and the centre too.", "Densities of states are of both spins, and are converged to about 5%, except beside narrow peaks and in dips. Those at the Fermi level are averaged over about 0.1 eV, so beside a steep edge they take in its tail.", "The rest of the states lies in shells that aren't named, such as most elements' outer s, or in no orbital, as between the atoms. Most metals' empty p shells aren't projected on, so their neighbours' counts and shares take in part of that weight."], "structure": {"cell": {"a": 9.318, "b": 7.111, "c": 7.593, "beta": 114.23}, "sites": [["Ti", "4g", 0, 0.2978, 0], ["Ti", "4i", 0.232, 0, 0.0309], ["Ti", "4i", 0.4369, 0, 0.6369], ["Ti", "8j", 0.1684, 0.2022, 0.6648], ["V", "4i", 0.0955, 0, 0.2973], ["C", "2a", 0, 0, 0], ["C", "2c", 0, 0, 0.5], ["C", "4i", 0.3264, 0, 0.334], ["C", "4i", 0.3336, 0, 0.8327]], "relaxed_in": "r²SCAN", "starting_structure": "a calculated one from the Alexandria database"}, "values": {"filled_shells": {"Ti 3d": {"electrons_per_atom": 2.8, "centre_eV": -1.92, "lower_mark_eV": -5.9, "upper_mark_eV": -0.4}, "V 3d": {"electrons_per_atom": 3.8, "centre_eV": -1.82, "lower_mark_eV": -5.1, "upper_mark_eV": -0.4}, "C 2p": {"electrons_per_atom": 3.4, "centre_eV": -3.52, "lower_mark_eV": -4.8, "upper_mark_eV": -2.2}}, "states_at_the_fermi_level_per_eV_per_atom": 0.57, "mean_states_per_eV_per_atom_in_ranges_from_the_fermi_level": {"−1.5 to 0 eV": 0.87, "−0.3 to 0 eV": 0.61, "0 to 0.3 eV": 0.53, "0 to 1.5 eV": 0.64}, "shares_at_the_fermi_level_percent": {"Ti 3d": 74, "V 3d": 17, "C 2p": 3, "the rest": 5}, "states_at_the_fermi_level_per_eV_per_atom_of_its_element": {"Ti 3d": 0.77, "V 3d": 0.89, "C 2p": 0.051}}, "ground_state": {"method": "r²SCAN", "program": "our DFT code", "energy_above_hull_meV_per_atom": 58, "magnetic_order": "none"}, "notes_on_the_results": {"notes": ["Within 1.5 eV of the Fermi level the density of states, per eV and atom and averaged over about 0.1 eV, is highest (1.53) at −0.90 eV. It stays above half of that from −1.28 to −0.58 eV. Within 1.5 eV of the Fermi level it is lowest (0.28) at the lower end of that range."]}, "run_times": {"this_property": ["Our DFT code, r²SCAN single point with density of states (18 atoms, 245 k-points, 1,440-point k-mesh for the density of states): 63 s on 16 vCPUs (AMD EPYC)."]}}